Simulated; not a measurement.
{"formula": "Ag3ThI2Br6", "space_group": "C2/m", "property": "orbital make-up of the electronic states", "method": {"name": "r²SCAN+rVV10, with Löwdin's projections of the states", "program": "our DFT code", "known_error": "In our tests on 61 crystals, our DFT code and VASP agreed within 0.05 eV on a centre and 1 point on a share nine times in ten, but another choice of orbitals often changes a share by 10 to 60% of itself, and typically moves a centre by 0.1 eV, or by 0.3 for an early metal's d and 0.7 for a metal's p."}, "notes": ["Our DFT code projects the states on free atoms' orbitals, made orthogonal by Löwdin's method, and our own script averages over energy, so counts and shares are approximate.", "A shell's centre is the mean energy of the middle 80% of its filled states, over all its element's atoms, and its marks are the means around their 10% and 90% points. Its count includes its share of the bonds, so a formally empty shell has one too.", "Energies are from the Fermi level, and states are counted down to −12 eV, or −17 for Th 6d, I 5p and Br 4p. A shell may have gaps between its marks, so its centre is a mean and needn't be a level. Weight in a distant band can pull a mark far out, and the centre too.", "Densities of states are of both spins, and are converged to about 5%, except beside narrow peaks and in dips. Those at the Fermi level are averaged over about 0.1 eV, so beside a steep edge they take in its tail.", "The rest of the states lies in shells that aren't named, such as most elements' outer s, or in no orbital, as between the atoms. Most metals' empty p shells aren't projected on, so their neighbours' counts and shares take in part of that weight.", "The d shell of Th is wide enough to take in part of the neighbours' states, so its weight in the filled states and at the Fermi level can be too high.", "The f shell of Th is empty in the free atom, so its count is mixed in from other states, and its weight in the filled states and at the Fermi level depends much on the projection.", "These states are calculated without spin–orbit coupling, which would split Br 4p, I 5p, Th 5f and Th 6d."], "caution": "The crystal's structure or ground state is in some doubt; see the notes after the results.", "structure": {"cell": {"a": 14.072, "b": 8.157, "c": 6.54, "beta": 93.53}, "sites": [["Ag", "2a", 0, 0, 0], ["Ag", "4f", 0.25, 0.25, 0.5], ["Th", "2d", 0, 0.5, 0.5], ["I", "4i", 0.1712, 0, 0.2439], ["Br", "4i", 0.344, 0, 0.7578], ["Br", "8j", 0.0864, 0.2488, 0.7525]], "relaxed_in": "r²SCAN+rVV10", "starting_structure": "a calculated one from the Alexandria database"}, "values": {"filled_shells": {"Ag 4d": {"electrons_per_atom": 9.8, "centre_eV": -3.03, "lower_mark_eV": -4.0, "upper_mark_eV": -1.3}, "Th 6d": {"electrons_per_atom": 2.1, "centre_eV": null, "lower_mark_eV": null, "upper_mark_eV": -1.8}, "Th 5f": {"electrons_per_atom": 0.6, "centre_eV": -1.97, "lower_mark_eV": -3.3, "upper_mark_eV": -0.8}, "I 5p": {"electrons_per_atom": 5.3, "centre_eV": -1.79, "lower_mark_eV": -4.2, "upper_mark_eV": -0.3}, "Br 4p": {"electrons_per_atom": 5.3, "centre_eV": -2.58, "lower_mark_eV": -4.0, "upper_mark_eV": -1.0}}, "states_at_the_fermi_level_per_eV_per_atom": 0.59, "mean_states_per_eV_per_atom_in_ranges_from_the_fermi_level": {"−1.5 to 0 eV": 0.89, "−0.3 to 0 eV": 0.59, "0 to 0.3 eV": 0.28, "0 to 1.5 eV": 0.056}, "shares_at_the_fermi_level_percent": {"I 5p": 43, "Ag 4d": 26, "Br 4p": 25, "Th 6d": 2, "Th 5f": 1, "the rest": 4}, "states_at_the_fermi_level_per_eV_per_atom_of_its_element": {"Ag 4d": 0.62, "Th 6d": 0.12, "Th 5f": 0.065, "I 5p": 1.5, "Br 4p": 0.29}}, "ground_state": {"method": "r²SCAN+rVV10", "program": "our DFT code", "energy_above_hull_meV_per_atom": 58, "magnetic_order": "none"}, "notes_on_the_results": {"notes": ["Part of Th 6d lies far down, among the s bands, which pull its lower mark down to −14.8 eV, and can pull its centre too, which comes out at −4.51 eV, so neither is given as a value.", "Within 1.5 eV of the Fermi level the density of states, per eV and atom and averaged over about 0.1 eV, is highest (1.30) at −0.90 eV. Within 1.5 eV of the Fermi level it is lowest (0.000) at the upper end of that range.", "The remaining notes are on the crystal's structure and ground state.", "The ground state's Fermi level lies about 0.2 eV below a gap of about 2.5 eV, with 1 hole between them for every 12 atoms.", "By the formula's charges, there are holes on its Ag or its anions, which r²SCAN+rVV10 may spread too far. So the real crystal may have moments or a gap, as most other salts with such holes do in our calculations."]}, "run_times": {"this_property": ["Our DFT code, r²SCAN+rVV10 single point with density of states (12 atoms, 150 k-points, 10×10×10 k-mesh for the density of states): 1.9 min on 16 vCPUs (Intel Xeon)."]}}